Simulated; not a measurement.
{"material": "amorphous Si₄₅N₂₁C₁₈H₁₆ at 2.093 g/cm³", "nominal_atomic_percent": {"C": 18.0, "H": 16.0, "N": 21.0, "Si": 45.0}, "how_its_cells_were_made": "Learned potentials (NEPs) cooled 6 melts of about 113 atoms (starting temperature 3300 to 4000 K) at 7.2 to 30 K/ps, at the stated density. Of several coolings of each, the amorphous one of lowest energy was annealed by the learned potential PET-MAD. The amorphous ones were 6 from the NEP fitted to PBEsol. VASP, in r²SCAN+rVV10 without spin, then relaxed each glass's atoms at 0 K. Springs hindered gas molecules from forming while it was hot. The density is an input. So fast a quench leaves far more dangling bonds than a real film has, and the composition may really crystallise or unmix.", "cell": "Number 3 of 6. One cell's values scatter about the glass's.", "atoms_in_the_cell": {"C": 20, "H": 18, "N": 24, "Si": 51}, "structure": {"method": "A learned potential's quench, last relaxed in r²SCAN+rVV10 by our DFT code.", "cubic_cell_side_angstrom": 11.716, "positions_angstrom": {"C": [[6.96, 3.92, 3.19], [2.24, 10.31, 3.87], [11.31, 0.21, 4.84], [8.09, 0.68, 4.17], [2.44, 7.91, 1.69], [10.72, 7.83, 7.16], [8.98, 5.89, 7.78], [7.98, 8.14, 5.79], [1.93, 7.3, 6.57], [9.93, 2.93, 4.25], [11.52, 5.32, 5.6], [7.94, 8.78, 8.63], [3.35, 6.14, 9.03], [9.71, 9.4, 4.14], [3.86, 7.69, 4.27], [8.02, 7.06, 2.75], [5.29, 7.34, 6.89], [5.51, 0.18, 5.54], [4.77, 4.53, 5.32], [10.73, 7.83, 1.34]], "H": [[1.53, 9.97, 0.04], [6.03, 9.56, 10.47], [11.23, 2.34, 6.58], [4.59, 3.7, 7.98], [9.88, 9.68, 11.08], [3.07, 3.06, 3.02], [7.32, 3.53, 7.69], [7.67, 1.39, 6.92], [11.5, 0.45, 7.66], [3.67, 2.25, 6.31], [1.07, 8.71, 8.82], [7.36, 10.91, 11.53], [1.3, 1.56, 11.55], [5.25, 3.4, 1.02], [5.43, 4.5, 10.34], [10.34, 4.37, 11.22], [2.49, 0.32, 6.0], [3.33, 5.2, 9.6]], "N": [[0.61, 7.93, 3.86], [11.15, 4.96, 11.42], [6.51, 5.67, 0.73], [0.77, 3.37, 1.73], [7.9, 8.06, 11.68], [10.55, 5.25, 2.64], [2.25, 4.36, 6.94], [9.77, 10.39, 6.95], [10.2, 7.3, 10.12], [6.69, 9.62, 3.55], [5.98, 7.01, 9.93], [0.89, 10.04, 6.53], [8.9, 5.56, 4.79], [3.94, 6.27, 11.65], [10.67, 1.13, 0.94], [5.41, 7.95, 1.74], [11.63, 10.38, 2.24], [1.31, 1.06, 2.5], [0.33, 5.74, 8.56], [2.09, 5.45, 4.34], [1.21, 6.94, 11.01], [4.41, 5.45, 2.52], [1.1, 2.8, 4.69], [3.7, 9.71, 6.4]], "Si": [[6.95, 8.43, 10.21], [2.26, 8.5, 3.44], [5.21, 6.41, 8.49], [1.96, 5.85, 7.81], [0.99, 6.68, 5.0], [11.58, 6.18, 10.21], [4.03, 6.85, 1.53], [7.45, 5.59, 3.84], [2.35, 10.59, 5.73], [0.75, 8.54, 7.37], [2.83, 9.35, 0.46], [3.78, 5.71, 4.09], [2.9, 7.2, 10.61], [6.9, 11.38, 3.08], [1.35, 4.29, 5.45], [11.1, 8.9, 2.96], [1.65, 2.66, 3.07], [9.72, 6.63, 2.23], [5.49, 5.79, 11.07], [3.82, 3.66, 6.71], [9.69, 8.91, 6.0], [5.98, 5.89, 5.81], [6.96, 7.29, 1.25], [0.08, 4.87, 1.35], [8.34, 6.36, 6.13], [7.01, 1.25, 5.59], [8.61, 2.34, 3.18], [3.68, 10.76, 2.7], [5.12, 8.92, 3.16], [9.03, 2.02, 0.81], [9.41, 7.55, 8.57], [0.79, 11.39, 3.38], [9.67, 8.28, 11.5], [3.67, 8.0, 6.11], [8.02, 8.61, 3.96], [7.24, 5.0, 7.85], [11.31, 11.21, 6.55], [4.95, 0.78, 3.82], [10.28, 4.65, 4.31], [0.52, 1.74, 1.08], [6.74, 8.66, 7.07], [5.85, 3.09, 4.47], [10.18, 11.41, 1.75], [9.68, 11.43, 4.0], [11.23, 2.06, 5.11], [0.89, 7.03, 1.03], [5.26, 10.46, 6.45], [5.78, 4.51, 1.86], [8.82, 10.6, 8.42], [10.85, 5.94, 7.24], [7.98, 11.57, 0.99]]}}, "density": {"method": "It's an input.", "g_per_cm3": 2.09}, "pressure": {"method": "The static pressure at that density, in r²SCAN+rVV10 by our DFT code.", "known_error": "It was within 1.5 GPa of VASP's in 19 films. It depends on the quench, and isn't a prediction of a deposited film's stress.", "gpa": -2.8}, "thermal_conductivity": {"method": "Calculated by the harmonic theory of Allen and Feldman, in r²SCAN+rVV10 without spin, by our plane-wave PAW DFT code. That relaxed the cell's atoms again at its volume, to 0.003 eV/Å, and found its force constants by perturbation theory, at 500 eV and the k-point (¼, ¼, ¼). They were interpolated to 4×4×4 wavevectors, with the long-ranged forces of the Born charges. A mode's diffusivity sums its couplings to the others by the heat flux, and we gave that sum's delta function a Gaussian's standard deviation of 1.6 meV, which is four spacings of the lower half of the modes. The modes have Bose–Einstein statistics, and the structure is frozen at every temperature. Anharmonicity, the long free paths of sound waves, any electrons' heat and a film's interfaces are left out.", "known_error": "It failed its check, and can read far too low. For 17 films of silicon nitride, silicon and carbon at room temperature, it gave a median 0.7 of the measured value, and 0.4 to 1.0 for eight in ten. It told them apart no better than one constant does. Hydrogenated silicon came out at a third of the measured value, and a bulk diamond-like carbon at under a tenth. Three carbon films read 0.8 to 1.5 at room temperature, and 0.4 to 0.9 at 100 K.", "cautions": ["Some of these results are doubtful; see the notes after them."], "at_300_k_w_per_m_k": 0.72, "along_x_y_and_z_at_300_k_w_per_m_k": [0.891, 0.579, 0.688], "by_temperature_w_per_m_k": {"100 K": 0.312, "150 K": 0.469, "200 K": 0.581, "250 K": 0.661, "300 K": 0.72, "400 K": 0.797, "500 K": 0.842, "600 K": 0.87}, "notes_on_the_results": {"cautions": ["In this cell, halving or doubling the Gaussian changes the value at 100 K by 14%."]}}, "dielectric_response": {"method": "Perturbation theory in r²SCAN+rVV10 by our DFT code, on a shifted 2×2×2 mesh, with the ions' part from the harmonic modes at Γ. One soft mode can dominate that part in a cell.", "known_error": "These weren't checked against measurements, and defect levels in a quenched cell's gap can inflate them. In 16 cells the electronic constant was a median 7% above that of a method in VASP, and the static one 11%.", "electronic_dielectric_constant": 5.27, "static_dielectric_constant": 7.84, "mean_born_charges_e": {"C": -2.3, "H": -0.4, "N": -2.59, "Si": 2.26}}, "notes_on_the_results": {"remarks": ["The cells that count have small voids, as 2% of their volume lies over 2.5 Å from any atom."]}, "run_times": ["r²SCAN+rVV10 relaxation, perturbation theory with a field and Allen–Feldman sums in our DFT code (113 atoms): 938 s on 16 vCPUs (AMD EPYC)."]}